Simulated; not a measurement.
{"formula": "RbHS3", "space_group": "P2_1", "property": "refractive index and optical absorption", "method": {"name": "r²SCAN+rVV10 by independent particles, moved to HSE06's gap, without excitons, local fields, phonons or spin–orbit coupling", "program": "dft", "known_error": "In our tests on 54 crystals with direct gaps over 1.2 eV, it missed the refractive index measured below the gap by 3% on average, while Abbe numbers were about a quarter too high, and absorption near the edge was often only half the measured."}, "notes": ["Local fields, which are strong in a molecule or a molecular ion, would lower the index most along its bonds, and can halve the birefringence.", "The onsets share the error of HSE06's gap. In our tests on 150 semiconductors to which it gave 1 to 4 eV, HSE06 missed the measured gap by 0.3 eV on average, and was up to about 1 eV too narrow in ionic ones.", "Coordinates of k are in the reciprocal axes of the conventional cell.", "The remaining notes are on the crystal's structure and ground state.", "The gap in r²SCAN+rVV10 is typically 20 to 30% too narrow, by our tests."], "structure": {"cell": {"a": 4.992, "b": 7.81, "c": 6.426, "beta": 105.43}, "sites": [["Rb", "2a", 0.0373, 0, 0.3047], ["H", "2a", 0.2565, 0.0847, 0.8789], ["S", "2a", 0.0726, 0.4136, 0.21], ["S", "2a", 0.3578, 0.6024, 0.3327], ["S", "2a", 0.4788, 0.204, 0.9071]], "relaxed_in": "r²SCAN+rVV10", "starting_structure": "a calculated one from the Alexandria database"}, "values": {"refractive_index_at_long_wavelengths": 2.01, "electronic_permittivity": 4.03, "refractive_index_at_589_nm": 2.1, "refractive_index_at_589_nm_by_polarisation": {"at 28° from c": 1.92, "along b": 2.12, "at 12° from a": 2.25}, "birefringence_at_long_wavelengths": 0.261, "birefringence_at_589_nm": 0.325, "abbe_number": 13, "onset_of_direct_absorption_at_1_per_μm_eV": 3.01, "onset_above_band_gap_eV": 0.02, "onset_of_direct_absorption_at_10_per_μm_eV": 3.27, "direct_absorption_at_589_nm_per_μm": 0, "efficiency_of_an_ideal_solar_cell_0.5_μm_thick_by_direct_absorption_percent": 4.3}, "ground_state": {"method": "r²SCAN+rVV10", "program": "dft", "energy_above_hull_meV_per_atom": 36, "magnetic_order": "none"}, "notes_on_the_results": {"notes": ["Every transition is moved up by 0.84 eV, which makes the least direct gap 2.99 eV, as in HSE06. That is also its band gap, to within 0.02 eV.", "The transition across r²SCAN+rVV10's least direct gap, at the zone-boundary point k = (0, 0, 0.5), is weak: its Kane energy 2|p|²/m is 0.24 eV, as a mean over polarisations. The first transition at that point whose mean Kane energy is 1 eV or more lies 2.40 eV higher.", "Some polarisation reaches 1 per μm at 2.99 eV, and at 3.15 eV all of them do, a spread of 0.16 eV. The first polarisation lies along b and the last nearly perpendicular to the ab plane, 90° apart.", "Up to 10 eV, the mean ε₂, smoothed by 0.1 eV, has peaks of 1.5 at 3.4 eV, 4.1 at 4.8 eV, 4.6 at 6.2 eV and 7.7 at 8.7 eV.", "Sunlight (AM1.5G) offers 2.0 mA/cm² above the band gap of 2.98 eV, of which a film 500 nm thick on a mirror, with no reflection at its front, absorbs 1.8. With only the radiative loss of a perfect absorber with that gap, a film's efficiency would be 4.3%."]}, "run_times": {"this_property": ["HSE06 single point with band energies (10 atoms, 40 k-points, bands at 5 k-points): 13 s on 16 vCPUs (AMD EPYC).", "r²SCAN+rVV10 single point with independent-particle optics (10 atoms, 72 k-points, 36-point k-mesh for the optics, 73 bands, k·p interpolation between the k-points): 57 s on 4 vCPUs (Intel Xeon).", "r²SCAN+rVV10 single point with independent-particle optics (10 atoms, 72 k-points, 1 k-point for the optics, 18 empty bands): 41 s on 4 vCPUs (Intel Xeon).", "Together these used 10 vCPU-minutes."]}}